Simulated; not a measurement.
{"formula": "FeIr3", "space_group": "Pmmm", "property": "magnetocrystalline anisotropy and orbital moments", "method": {"name": "r²SCAN with spin–orbit coupling, in the projected form, by second variation, summed by tetrahedra", "program": "dft", "known_error": "On 20 ferromagnetic metals in our tests, given their measured structures and orders, it had the measured easy direction for 16 and the anisotropy constant within a factor of two for 10, but another order can reverse its sign. r²SCAN has no unique form for spins that can tilt. On 60 random magnets with small cells, in the DFT code but with smearing, older PAW data and coarser k-meshes, the spin–orbit part in its multicollinear form, which we trust less, differed from the projected form's by a median of 21%, and had the other sign for 6. In the projected form, second variation came within 10% of self-consistent runs for 56 of the 58 of those that had both."}, "notes": ["With so heavy an element, second variation can be a third off a self-consistent result.", "The anisotropy is for 0 K, and includes the dipolar energy. We haven't tested the orbital moments against measurements.", "An element's sites are numbered as they come in the structure.", "The remaining notes are on the crystal's structure and ground state.", "r²SCAN puts the magnetic metals Cr, Fe and Co too low in energy beside many of their compounds, so one that has been made can seem unstable, most of all where that element is among its competing phases.", "r²SCAN can give a metal moments that are too large, or that the real one lacks, and can choose the wrong order."], "values": {"anisotropy_constant_MJ_per_m3": 3.42, "anisotropy_energy_meV_per_magnetic_atom": 1.2, "easy_axis": "c", "hard_axis": "b", "direction_is_clear_of_the_k_point_error": true, "orbital_moments_μB": {"spins along c": {"Fe": 0.122, "Ir2": 0.006}, "spins along a": {"Fe": 0.08, "Ir2": -0.051}}}, "structure": {"cell": {"a": 2.719, "b": 3.764, "c": 5.378}, "sites": [["Fe", "1a", 0, 0, 0], ["Ir", "1c", 0, 0, 0.5], ["Ir", "2t", 0.5, 0.5, 0.2455]], "relaxed_in": "r²SCAN", "starting_structure": "a calculated one from the Alexandria database"}, "ground_state": {"method": "r²SCAN", "program": "dft", "energy_above_hull_meV_per_atom": 51, "magnetic_order": "antiferromagnetic"}, "notes_on_the_results": {"notes": ["In the calculated order, spins are parallel out to 4.64 Å, and opposed in all of the Fe–Fe pairs at 5.38 Å and in none at 5.44 Å. The real crystal's pattern can be another.", "Spin–orbit coupling is added to the collinear state by second variation. In r²SCAN the spin moments within atomic spheres are Fe ±3.13, Ir2 ±0.06 μB.", "The easiest direction is c. Spins along a cost 1.17 meV per magnetic atom more, and along b, the hardest, 1.29. The barrier between the first two is K = 3.42 MJ/m³, to within about 0.28 from the k-points and how they are summed.", "In meV per magnetic atom, the energy along a less that along c is made of +1.25 from spin–orbit coupling in second variation with smearing, +0.06 from removing the smearing and −0.13 from the dipolar fields between the atoms (without a sample's shape). Half the change in each element's spin–orbit energy is Fe −0.08, Ir +1.20. That splits what two elements cause together equally between them, and would add up to the first part if second order were exact.", "Orbital moments are means over a site's atoms, projected on orthogonalised (Löwdin) atomic orbitals, in second variation, and positive where parallel to the atom's spin.", "The dipolar part is summed over the spin density of the run without spin–orbit coupling. It leaves out each atom's field on itself, taking an atom to be all the points that lie nearest to it.", "In its projected form, r²SCAN sees the spin density only along the direction that is being tested, so a tilt of the spins away from that direction has no exchange field.", "The finest k-mesh has 10,584 points. The directions' energies are summed on it by tetrahedra, which have no smearing but converge more slowly with the k-mesh. The density, the spin and orbital moments and the elements' shares have a Gaussian smearing of 0.1 eV. The PAW data and the cutoff, of 627 eV, are the defaults of the DFT code."]}, "run_times": {"this_property": ["r²SCAN single point (8 atoms, 392 k-points, spin-polarised): 63 s on 4 vCPUs (Intel Xeon).", "NumPy and SciPy, dipolar sum over the spin density: 7 s on 4 vCPUs (Intel Xeon).", "r²SCAN single point with force-theorem magnetic anisotropy, continued from the converged state, 2 runs (8 atoms, 392 k-points, spin-polarised): 11 min (3,136-point k-mesh for the non-self-consistent bands) and 26 min (10,584-point k-mesh for the non-self-consistent bands) on 4 vCPUs (Intel Xeon).", "Together these used 2.6 vCPU-hours."]}}